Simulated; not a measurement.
{"formula": "NbNi5Pt6", "space_group": "Cmmm", "property": "relaxed structure and formation energy", "method": {"name": "r²SCAN", "program": "our DFT code", "known_error": "On magnetic metals in our tests, it missed measured formation enthalpies by 0.08 eV per atom and volumes by 2% on average. Its competing phases and elements may have used any of our builds. Put on one zero, their energies agreed within 0.13 meV per atom in nine of ten, but about one magnetic run in fifty ended in another state."}, "notes": ["A learned potential took the relaxation's first steps, and DFT finished it. No distortion of lower symmetry was looked for, except any that an order of spins or orbitals brings, so the crystal may be unstable against one.", "The values with spin–orbit coupling rest on a further run, with no atom moved and the spins started along c. All the others leave it out. In our tests on six compounds, our DFT code and VASP differed by 0.01 eV per atom on average in the coupling's effect on the formation energy.", "The hull is built from a list of measured and predicted phases of these elements, in the same method. Most of those were relaxed by a learned potential and then loosely by DFT, which in a few left the potential's cell as it was.", "In our tests the cohesive energies of 22 transition metals missed by 0.4 eV per atom on average, and a compound carries its elements' errors in proportion.", "The states at the Fermi level are averaged over about 0.1 eV.", "A label such as Ni1 counts that element's sites, in the structure's order.", "The formation energy is relative to bcc Nb, ferromagnetic fcc Ni and fcc Pt.", "Our list of phases has no other structure of this formula, so none was compared.", "r²SCAN can give a metal moments that are too large, or that the real one lacks, and can choose the wrong order."], "values": {"formation_energy_eV_per_atom": -0.302, "energy_above_hull_meV_per_atom": 13, "cohesive_energy_eV_per_atom": 5.62, "band_gap_eV": 0.0, "states_at_fermi_level_per_eV_per_atom": 0.8, "unenhanced_sommerfeld_coefficient_mJ_per_K2_per_mol_of_atoms": 1.9, "density_g_per_cm3": 15.83, "volume_Å3_per_atom": 13.61, "magnetic_order": "ferromagnetic", "kind_of_order_is_decided_in_this_method": true, "net_moment_μB_per_formula_unit": 4.58, "formation_energy_with_spin_orbit_eV_per_atom": -0.292, "band_gap_with_spin_orbit_eV": 0.0, "states_at_fermi_level_with_spin_orbit_per_eV_per_atom": 0.85, "dimensions_of_bonding": 3, "is_polar": false, "nearest_neighbours_Å": {"Ni–Pt": 2.6, "Nb–Pt": 2.67}, "neighbours": {"Nb": "8 Pt (4 at 2.67 and 4 at 2.70 Å) and 4 Ni at 2.72 Å [cuboctahedron]", "Ni1": "8 Pt (4 at 2.65 and 4 at 2.66 Å) and 4 Ni at 2.66 Å [cuboctahedron]", "Ni2": "8 Pt (2 at 2.66, 2 at 2.67 and 4 at 2.69 Å), 2 Ni at 2.71 Å and 2 Nb at 2.72 Å [cuboctahedron]", "Ni3": "8 Pt (2 at 2.60, 4 at 2.64 and 2 at 2.67 Å) and 4 Ni (2 at 2.66 and 2 at 2.82 Å) [cuboctahedron]", "Pt1": "6 Ni (2 at 2.60 and 4 at 2.66 Å), 2 Nb at 2.67 Å and 4 Pt at 2.73 Å [cuboctahedron]", "Pt2": "7 Ni at 2.64 to 2.69 Å, 4 Pt (2 at 2.68 and 2 at 2.73 Å) and 1 Nb at 2.70 Å [cuboctahedron]"}, "shortest_distances_of_other_pairs_Å": {"Nb–Nb": 3.85}, "lowest_mixture_of_other_formulas": [{"formula": "NbPt3", "space_group": "Pmmn", "share_of_atoms": 0.333, "formation_energy_eV_per_atom": -0.724, "structure_is_from": "the Materials Project"}, {"formula": "Ni3Pt", "space_group": "Pm-3m", "share_of_atoms": 0.333, "formation_energy_eV_per_atom": -0.09, "structure_is_from": "the Materials Project"}, {"formula": "NiPt", "space_group": "P4/mmm", "share_of_atoms": 0.333, "formation_energy_eV_per_atom": -0.132, "structure_is_from": "the Materials Project"}], "energy_above_that_mixture_meV_per_atom": 13}, "structure": {"cell": {"a": 3.849, "b": 11.504, "c": 7.374}, "sites": [["Nb", "2a", 0, 0, 0], ["Ni", "2d", 0, 0, 0.5], ["Ni", "4i", 0, 0.3331, 0], ["Ni", "4j", 0, 0.3399, 0.5], ["Pt", "4l", 0, 0.5, 0.2503], ["Pt", "8n", 0, 0.1687, 0.2551]], "relaxed_in": "r²SCAN", "before_relaxation": {"source": "a calculated one from the Alexandria database", "space_group": "Cmmm", "cell": {"a": 3.883, "b": 11.565, "c": 7.458}, "sites": [["Nb", "2a", 0, 0, 0], ["Ni", "2d", 0, 0, 0.5], ["Ni", "4i", 0, 0.3334, 0], ["Ni", "4j", 0, 0.3383, 0.5], ["Pt", "4l", 0, 0.5, 0.2522], ["Pt", "8n", 0, 0.1685, 0.2547]]}}, "run_times": {"relaxation_and_ground_state": ["The learned potential PET-OMat, first guess at the structure, which DFT may not use (12 atoms): 15 s on 4 vCPUs (AMD EPYC).", "Our DFT code, r²SCAN single point, 2 runs (12 atoms): 17 s (300 k-points, light settings) and 22 s (48 k-points, spin-polarised) on 4 vCPUs (AMD EPYC).", "Our DFT code, r²SCAN single point, 29 runs (spin-polarised): from 13 s (12 atoms, 300 k-points, light settings) to 2.7 min (48 atoms, 72 k-points, light settings) on 16 vCPUs (AMD EPYC), summing to 23 min.", "Our DFT code, r²SCAN relaxation, 2 runs (12 atoms, 240 k-points, spin-polarised, 5 steps): 15 to 20 s each on 16 vCPUs (AMD EPYC).", "Our DFT code, r²SCAN single point (24 atoms, 160 k-points, spin-polarised, light settings): 1.9 min on 16 vCPUs (AMD EPYC).", "Our DFT code, r²SCAN single point with band energies (12 atoms, 540 k-points, bands at 244 k-points, spin-polarised): 49 s on 16 vCPUs (AMD EPYC).", "Our DFT code, r²SCAN single point with density of states (12 atoms, 108 k-points, 864-point k-mesh for the density of states, spin-polarised): 26 s on 16 vCPUs (AMD EPYC).", "Our DFT code, r²SCAN+SOC single point with density of states (12 atoms, 108 k-points, 864-point k-mesh for the density of states): 72 s on 16 vCPUs (AMD EPYC).", "Together these used 7.5 vCPU-hours."]}}